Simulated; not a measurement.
{"formula": "CdGaSbS", "space_group": "R3m", "property": "vacancy", "of": {"defect": "S vacancy", "charge": 0}, "method": {"name": "r²SCAN+rVV10 supercell, relaxed in a fixed cell", "program": "dft", "known_error": "In 25 pure metals the vacancy's energy was 0.3 eV from the measured one on average and up to 1.1 eV off, and five vacancies other than O's in compounds with a gap were 0.2 to 1.1 eV too low; no alloy or metallic compound was checked, and of magnetic compounds only two oxides, whose O vacancies were 0.3 and 0.9 eV too high."}, "notes": ["It is in a supercell of 64 atoms that repeats every 12.0 Å.", "In the compound the chemical potential of S is at most its element's, and wherever it is lower, the vacancy costs less by as much.", "Only the neutral defect was calculated, though in a crystal with a gap a charged one may cost less.", "The values leave out spin–orbit coupling.", "The remaining notes are on the crystal's structure and ground state.", "Without spin–orbit coupling, a narrow gap in r²SCAN+rVV10 of a compound of Sb, Te, Hg or Tl can be too wide as well as too narrow.", "With spin–orbit coupling a gap in r²SCAN+rVV10 is usually too narrow, so it needn't be nearer the real one than the gap without."], "structure": {"cell": {"a": 4.239, "c": 20.65}, "sites": [["Cd", "3a", 0, 0, 0], ["Ga", "3a", 0, 0, 0.489], ["Sb", "3a", 0, 0, 0.8655], ["S", "3a", 0, 0, 0.3762]], "relaxed_in": "r²SCAN+rVV10", "starting_structure": "a calculated one, made by putting other elements into a structure from the Materials Project or the Crystallography Open Database and relaxing it with the learned potential PET-OMat"}, "values": {"formation_energy_with_its_atom_put_in_its_element_eV": 3.1, "the_same_with_no_atom_moved_eV": 3.74, "element_as": "orthorhombic S₈ (space group Fddd)", "change_of_net_moment_muB": 0.0}, "ground_state": {"method": "r²SCAN+rVV10", "program": "dft", "energy_above_hull_meV_per_atom": 14, "magnetic_order": "none"}, "notes_on_the_results": {"notes": ["Relaxing moves the nearest atoms: 1 Ga by 0.57 Å inwards; 3 Cd by between 0.53 Å inwards and 0.47 Å outwards. The distances that shorten by 0.4 Å or more, to under 3.6 Å, are 2 Cd–Ga from 4.04 to 3.05 Å and 1 Cd–Cd from 4.24 to 3.33 Å.", "The crystal's gap in r²SCAN+rVV10 is 0.52 eV, and the vacancy leaves no level deep in it, and no free electrons or holes. Its filled levels lie in the valence band or near it, so any electrons that it frees lie that low, which doesn't rule out a deep donor.", "A learned potential (PET-OMat) gave DFT its first guess. It also pushed the atoms around this vacancy to look for other minima, and the lowest that it reached in that way led DFT to the form that counts. Such a search can miss a still lower one. Also relaxed: the same site from its first guess, 0.07 eV higher (its largest move is Ga's 0.67 Å and its shortest new contact is Cd–Ga at 3.26 Å)."]}, "run_times": {"this_property": ["The learned potential PET-OMat, relaxations of a supercell with a vacancy (63 atoms, 1 defect position): 47 s on 16 vCPUs (AMD EPYC).", "r²SCAN+rVV10 relaxation in a fixed cell, 4 runs (2×2×2 k-mesh): from 41 s (63 atoms, 6 steps) to 89 s (63 atoms, 7 steps) on 16 vCPUs (Intel Xeon), summing to 4.8 min.", "r²SCAN+rVV10 single point, 9 runs (63 atoms): from 27 s (2×2×2 k-mesh) to 2.4 min (2×2×2 k-mesh, spin-polarised) on 16 vCPUs, summing to 9.4 min.", "r²SCAN+rVV10 single point, 2 runs (4 atoms): 6 s (128 k-points) and 10 s (512 k-points) on 4 vCPUs (Intel Xeon 6975P-C).", "Together these used 4.0 vCPU-hours.", "Its runs, timed or not, include those on the perfect crystal, but not any shared ones behind its element's energy."]}}